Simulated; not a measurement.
{"formula": "C11H18O4", "space_group": "P-1", "property": "electric field gradients and quadrupole couplings", "method": {"name": "r²SCAN+rVV10", "program": "dft", "known_error": "In our tests on 74 crystals, 83 quadrupole couplings of various elements lay typically 10% from the measured ones, and within 25% four times in five, though small ones can be far off."}, "notes": ["The gradients are for atoms at rest. Vzz is the tensor's principal value of largest size. A coupling is the size of eQVzz/h, for the isotope's tabulated quadrupole moment Q (Stone, IAEA, INDC(NDS)-0833, 2021). A site's number counts its element's sites in the structure's order.", "Our tests had no ²H. Where water or a CH₃, NH₃ or NH₄ group turns, a measured coupling is an average, and can be far smaller.", "The remaining notes are on the crystal's structure and ground state.", "In a crystal of molecules, the gap in r²SCAN+rVV10 was typically 35 to 45% narrower than by G₀W₀ in our tests."], "caution": "Some of these results are doubtful; see the notes after them.", "structure": {"cell": {"a": 6.827, "b": 6.945, "c": 11.881, "alpha": 105.92, "beta": 98.03, "gamma": 97.56}, "sites": [["C", "2i", 0.0442, 0.231, 0.397], ["C", "2i", 0.0726, 0.6081, 0.2147], ["C", "2i", 0.1553, 0.9052, 0.6249], ["C", "2i", 0.173, 0.6342, 0.114], ["C", "2i", 0.2213, 0.5985, 0.3219], ["C", "2i", 0.2353, 0.2833, 0.0766], ["C", "2i", 0.2816, 0.3893, 0.3041], ["C", "2i", 0.2933, 0.1452, 0.9689], ["C", "2i", 0.369, 0.2964, 0.194], ["C", "2i", 0.4, 0.7736, 0.3593], ["C", "2i", 0.4135, 0.605, 0.7972], ["H", "2i", -0.001, 0.7389, 0.2418], ["H", "2i", 0.0432, 0.5284, 0.8165], ["H", "2i", 0.0783, 0.2317, 0.0791], ["H", "2i", 0.1387, 0.0314, 0.5881], ["H", "2i", 0.137, 0.616, 0.3949], ["H", "2i", 0.1823, 0.1325, 0.8906], ["H", "2i", 0.2211, 0.9634, 0.7191], ["H", "2i", 0.2564, 0.818, 0.5775], ["H", "2i", 0.2923, -0.0054, 0.9799], ["H", "2i", 0.328, 0.569, 0.7069], ["H", "2i", 0.3664, 0.1373, 0.192], ["H", "2i", 0.3481, 0.9188, 0.3875], ["H", "2i", 0.3406, 0.708, 0.8578], ["H", "2i", 0.3857, 0.3931, 0.3838], ["H", "2i", 0.4034, 0.4651, 0.8226], ["H", "2i", 0.4423, 0.2054, 0.9567], ["H", "2i", 0.4803, 0.7784, 0.2867], ["H", "2i", 0.5082, 0.7617, 0.433], ["O", "2i", 0.0979, 0.247, 0.2953], ["O", "2i", 0.1455, 0.3164, 0.4952], ["O", "2i", 0.1908, 0.7908, 0.0866], ["O", "2i", 0.2509, 0.4804, 0.0527]], "relaxed_in": "r²SCAN+rVV10", "starting_structure": "a measured one from the Crystallography Open Database"}, "values": {"sites": {"C1": {"Vzz_1e21_V_per_m2": -3.66, "asymmetry": 0.99}, "C2": {"Vzz_1e21_V_per_m2": -0.94, "asymmetry": 0.91}, "C3": {"Vzz_1e21_V_per_m2": 1.0, "asymmetry": 0.51}, "C4": {"Vzz_1e21_V_per_m2": -3.72, "asymmetry": 0.97}, "C5": {"Vzz_1e21_V_per_m2": -0.94, "asymmetry": 0.66}, "C6": {"Vzz_1e21_V_per_m2": 5.08, "asymmetry": 0.17}, "C7": {"Vzz_1e21_V_per_m2": 4.84, "asymmetry": 0.1}, "C8": {"Vzz_1e21_V_per_m2": 0.99, "asymmetry": 0.36}, "C9": {"Vzz_1e21_V_per_m2": -0.8, "asymmetry": 0.46}, "C10": {"Vzz_1e21_V_per_m2": 0.64, "asymmetry": 0.25}, "C11": {"Vzz_1e21_V_per_m2": 0.82, "asymmetry": 0.07}, "H1": {"Vzz_1e21_V_per_m2": 2.8, "asymmetry": 0.03, "isotope": "2H", "quadrupole_coupling_size_MHz": 0.193, "highest_NQR_line_MHz": 0.146}, "H2": {"Vzz_1e21_V_per_m2": 2.75, "asymmetry": 0.02, "isotope": "2H", "quadrupole_coupling_size_MHz": 0.19, "highest_NQR_line_MHz": 0.143}, "H3": {"Vzz_1e21_V_per_m2": 2.63, "asymmetry": 0.07, "isotope": "2H", "quadrupole_coupling_size_MHz": 0.182, "highest_NQR_line_MHz": 0.139}, "H4": {"Vzz_1e21_V_per_m2": 2.7, "asymmetry": 0.03, "isotope": "2H", "quadrupole_coupling_size_MHz": 0.186, "highest_NQR_line_MHz": 0.141}, "H5": {"Vzz_1e21_V_per_m2": 2.61, "asymmetry": 0.02, "isotope": "2H", "quadrupole_coupling_size_MHz": 0.18, "highest_NQR_line_MHz": 0.136}, "H6": {"Vzz_1e21_V_per_m2": 2.84, "asymmetry": 0.04, "isotope": "2H", "quadrupole_coupling_size_MHz": 0.197, "highest_NQR_line_MHz": 0.149}, "H7": {"Vzz_1e21_V_per_m2": 2.83, "asymmetry": 0.03, "isotope": "2H", "quadrupole_coupling_size_MHz": 0.196, "highest_NQR_line_MHz": 0.148}, "H8": {"Vzz_1e21_V_per_m2": 2.81, "asymmetry": 0.03, "isotope": "2H", "quadrupole_coupling_size_MHz": 0.194, "highest_NQR_line_MHz": 0.147}, "H9": {"Vzz_1e21_V_per_m2": 2.76, "asymmetry": 0.03, "isotope": "2H", "quadrupole_coupling_size_MHz": 0.191, "highest_NQR_line_MHz": 0.145}, "H10": {"Vzz_1e21_V_per_m2": 2.77, "asymmetry": 0.04, "isotope": "2H", "quadrupole_coupling_size_MHz": 0.191, "highest_NQR_line_MHz": 0.145}, "H11": {"Vzz_1e21_V_per_m2": 2.59, "asymmetry": 0.03, "isotope": "2H", "quadrupole_coupling_size_MHz": 0.179, "highest_NQR_line_MHz": 0.136}, "H12": {"Vzz_1e21_V_per_m2": 2.8, "asymmetry": 0.03, "isotope": "2H", "quadrupole_coupling_size_MHz": 0.193, "highest_NQR_line_MHz": 0.146}, "H13": {"Vzz_1e21_V_per_m2": 2.8, "asymmetry": 0.05, "isotope": "2H", "quadrupole_coupling_size_MHz": 0.194, "highest_NQR_line_MHz": 0.148}, "H14": {"Vzz_1e21_V_per_m2": 2.62, "asymmetry": 0.05, "isotope": "2H", "quadrupole_coupling_size_MHz": 0.181, "highest_NQR_line_MHz": 0.138}, "H15": {"Vzz_1e21_V_per_m2": 2.82, "asymmetry": 0.04, "isotope": "2H", "quadrupole_coupling_size_MHz": 0.195, "highest_NQR_line_MHz": 0.148}, "H16": {"Vzz_1e21_V_per_m2": 2.73, "asymmetry": 0.04, "isotope": "2H", "quadrupole_coupling_size_MHz": 0.189, "highest_NQR_line_MHz": 0.143}, "H17": {"Vzz_1e21_V_per_m2": 2.81, "asymmetry": 0.04, "isotope": "2H", "quadrupole_coupling_size_MHz": 0.194, "highest_NQR_line_MHz": 0.148}, "H18": {"Vzz_1e21_V_per_m2": 2.76, "asymmetry": 0.03, "isotope": "2H", "quadrupole_coupling_size_MHz": 0.19, "highest_NQR_line_MHz": 0.144}, "O1": {"Vzz_1e21_V_per_m2": 15.0, "asymmetry": 0.3, "Vzz_axis": "at 31° to its shortest bond (to C)", "isotope": "17O", "quadrupole_coupling_size_MHz": 9.29, "highest_NQR_line_MHz": 2.74}, "O2": {"Vzz_1e21_V_per_m2": -14.4, "asymmetry": 0.05, "Vzz_axis": "at 88° to its shortest bond (to C)", "isotope": "17O", "quadrupole_coupling_size_MHz": 8.93, "highest_NQR_line_MHz": 2.68}, "O3": {"Vzz_1e21_V_per_m2": -15.3, "asymmetry": 0.02, "Vzz_axis": "at 89° to its shortest bond (to C)", "isotope": "17O", "quadrupole_coupling_size_MHz": 9.44, "highest_NQR_line_MHz": 2.83}, "O4": {"Vzz_1e21_V_per_m2": 15.3, "asymmetry": 0.28, "Vzz_axis": "at 29° to its shortest bond (to C)", "isotope": "17O", "quadrupole_coupling_size_MHz": 9.49, "highest_NQR_line_MHz": 2.8}}}, "ground_state": {"method": "r²SCAN+rVV10", "program": "dft", "energy_above_hull_meV_per_atom": 125, "magnetic_order": "none"}, "notes_on_the_results": {"notes": ["By Löwdin's projections, O1's p orbital along the axis of Vzz holds 1.28 electrons, and the two across it 1.70 each on average; O3's p orbital along the axis of Vzz holds 1.83 electrons, and the two across it 1.47 each on average; O4's p orbital along the axis of Vzz holds 1.27 electrons, and the two across it 1.71 each on average. These counts move charge from anions to cations, so they compare only between sites with like neighbours, and to about 0.03 electron. In our tests such counts followed large changes of a gradient, but not always those of about 10%.", "Where the asymmetry is near 1, Vzz's sign and axis say little.", "The remaining notes are on the crystal's structure and ground state.", "Its volume ends 6% smaller than in the measured structure from which it began. The calculation leaves out thermal and zero-point expansion."]}, "run_times": {"this_property": ["r²SCAN+rVV10 single point with electric field gradients (66 atoms, 84 k-points): 65 s on 16 vCPUs (Intel Xeon).", "r²SCAN+rVV10 single point (66 atoms, 84 k-points): 20 s on 16 vCPUs (AMD EPYC).", "Together these used 23 vCPU-minutes."]}}